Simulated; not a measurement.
{"formula": "Cu2GaAlO4", "space_group": "P-3m1", "property": "point defect", "of": {"defect": "Ga on Al's site"}, "method": {"name": "HSE06 supercell at one k-point, with the atoms held where r²SCAN left them after a search in PBEsol, and corrected for its size", "program": "VASP 6.6.1, with our DFT code for the band gap and the permittivities, and pydefect 0.10.1 for the correction"}, "notes": ["Charges from +2 to −2 were calculated, in a supercell of 96 atoms whose images lie 10.1 Å apart. There, at one mean-value k-point, away from Γ, VASP relaxed 15 defect structures with PBEsol, and then, with r²SCAN, the best at each charge that the defect held. A relaxation stops, often at its first step in the second functional, once it is predicted to gain under 4 meV more in the first or 8 meV in the second, and that gain is counted. One that runs out of steps may have up to 50 meV left. The size correction (after Kumagai and Oba) uses a static permittivity of 6.8 to 10.7 by axis.", "VASP then ran HSE06 on one of the defect's structures and on the perfect cell, with the atoms held. Those are the states that were stable in r²SCAN or might become so, and the hybrid hasn't tested any other charge. The valence-band top is the perfect cell's highest level, moved by r²SCAN's step from its k-point to the true top, and the gap of 2.9 eV is HSE06's by our DFT code.", "An electron that might trap itself beside it wasn't sought. Only the nearest neighbours are listed, so longer bonds may be left out.", "The remaining notes are on the crystal's structure and ground state.", "r²SCAN binds monovalent Cu in oxides too weakly against divalent Cu and the metal, by about 0.1 eV for each Cu atom in our test against measurement. So it makes Cu₂O unstable against CuO and Cu, though the real one is stable.", "r²SCAN puts Cu's and Ag's filled d levels too high, so such a compound's gap is typically 0.8 to 1.5 eV too narrow, and can close."], "caution": "Some of these results are doubtful; see the notes after them.", "structure": {"cell": {"a": 2.905, "c": 11.375}, "sites": [["Cu", "2d", "1/3", "2/3", 0.2534], ["Ga", "1a", 0, 0, 0], ["Al", "1b", 0, 0, 0.5], ["O", "2d", "1/3", "2/3", 0.0905], ["O", "2d", "1/3", "2/3", 0.4167]], "relaxed_in": "r²SCAN", "starting_structure": "a calculated one from the Open Quantum Materials Database"}, "values": {"host_band_gap_eV": 2.89, "stable_charges": [0], "transition_levels": []}, "ground_state": {"method": "r²SCAN", "program": "our DFT code", "energy_above_hull_meV_per_atom": 10, "magnetic_order": "none"}, "notes_on_the_results": {"notes": ["The defect is neutral at every Fermi level, with no level found in the gap. No positive state was found to be stable in the gap. No negative state was found to be stable in the gap.", "Counting from the valence-band top, the study from r²SCAN's energies, in the same gap, has no level in the gap.", "At a charge of 0, it has 6 O at 2.00 Å, where Al had 6 O at 1.93 Å.", "HSE06 often makes so wide a gap too narrow, by a few tenths of an eV or, in the widest, by over 2 eV, so levels may lie further from one edge or both than is given, and one just inside the true gap may be missed."], "on_the_method": {"known_error": "This sort of defect wasn't checked systematically, but donors' levels deeper than 0.1 eV were 0.3 eV from measured ones on average, and anion vacancies' 0.5 eV."}}, "run_times": {"this_property": ["Our DFT code, r²SCAN single point (8 atoms, 128 k-points): 5 s on 4 vCPUs (AMD EPYC).", "Our DFT code, HSE06 single point with band energies (8 atoms, 128 k-points, bands at 3 k-points): 24 s on 16 vCPUs (AMD EPYC).", "Our DFT code, r²SCAN single point with band energies (8 atoms, 300 k-points, bands at 4 k-points): 7 s on 4 vCPUs (AMD EPYC).", "Our DFT code, r²SCAN DFPT Γ-point phonons, permittivity and Born charges with their ground state (8 atoms, 225 k-points, further k-points of its own for the field's response): 20 s on 16 vCPUs (AMD EPYC).", "pydefect, finite-size charge corrections, 13 runs: 2 to 3 s each on 4 vCPUs (AMD EPYC), summing to 38 s.", "Its runs, timed or not, include those on the perfect crystal, and the semilocal search for the defect's structures."]}}